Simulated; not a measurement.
{"formula": "ZnIn2O4", "space_group": "Fd-3m", "property": "dielectric response", "method": {"name": "r²SCAN perturbation theory, at 0 K", "program": "dft", "known_error": "In our tests against measurements, in r²SCAN, electronic permittivities of main-group and closed-shell compounds were typically 4% too high (65 crystals), and static ones under 20 were 4% off (85, mostly measured at room temperature)."}, "notes": ["The indices and the reflectance, at normal incidence, hold well below the gap and above the vibrations, and the polarisability is by Clausius and Mossotti's relation.", "Tensors have x along a and y in the plane of a and b, and a Born tensor is that of the atom at its site's listed position, with a row for each direction of the field.", "The listed frequencies are harmonic, at Γ and transverse, with each degenerate set given once. Stability away from Γ wasn't calculated.", "The remaining notes are on the crystal's structure and ground state.", "The gap of an oxide of Zn, Cd, In or tetravalent Sn in r²SCAN is often half the real one."], "caution": "The crystal's structure or ground state is in some doubt; see the notes after the results.", "structure": {"origin_choice": 2, "cell": {"a": 8.925}, "sites": [["Zn", "8a", 0.125, 0.125, 0.125], ["In", "16d", 0.5, 0.5, 0.5], ["O", "32e", 0.256, 0.256, 0.256]], "relaxed_in": "r²SCAN", "starting_structure": "a calculated one from the Materials Project"}, "values": {"static_permittivity": 10.5, "electronic_permittivity": 4.22, "ionic_permittivity": 6.32, "refractive_index": 2.05, "principal_refractive_indices": [2.054, 2.054, 2.054], "birefringence": 0.0, "reflectance_below_the_gap": 0.119, "electronic_polarisability_Å3_per_formula_unit": 11.0, "static_permittivity_tensor": [[10.5, 0, 0], [0, 10.5, 0], [0, 0, 10.5]], "electronic_permittivity_tensor": [[4.22, 0, 0], [0, 4.22, 0], [0, 0, 4.22]], "born_charges_e": [{"site": "Zn", "mean": 2.4}, {"site": "In", "mean": 3.09, "tensor": [[3.09, 0.26, 0.26], [0.26, 3.09, 0.26], [0.26, 0.26, 3.09]]}, {"site": "O", "mean": -2.14, "tensor": [[-2.14, -0.18, -0.18], [-0.18, -2.14, -0.18], [-0.18, -0.18, -2.14]]}], "infrared_active_frequencies_cm-1": [145, 247, 362, 468], "permittivity_that_each_adds": [0.46, 0.48, 4.91, 0.47], "other_optical_frequencies_cm-1": [80, 167, 168, 302, 332, 337, 398, 403, 483, 524, 576, 596], "highest_polar_longitudinal_frequency_cm-1": 578}, "ground_state": {"method": "r²SCAN", "program": "dft", "energy_above_hull_meV_per_atom": 33, "magnetic_order": "none"}, "notes_on_the_results": {"notes": ["Of the 6.32 that the ions add to the mean permittivity, 4.91 comes from the vibration at 362 cm⁻¹ (kinetic energy 81% O and 19% In). The lowest vibration that adds 0.1 or more is at 145 cm⁻¹ (51% Zn and 43% In), and adds 0.46. The polar vibrations' mean frequency, weighted by what each adds and taken over inverse squares, is 302 cm⁻¹.", "The lowest optical vibration's kinetic energy is 93% In, and the highest one's 100% O.", "The structure's symmetry forbids piezoelectricity.", "The remaining notes are on the crystal's structure and ground state.", "Learned potentials relaxed some other structures of this formula and put them higher, and DFT didn't calculate them, so one may still be lower."]}, "run_times": {"this_property": ["r²SCAN DFPT Γ-point phonons, permittivity and Born charges with their ground state (14 atoms, 5×5×5 k-mesh, further k-points of its own for the field's response): 2.7 min on 4 vCPUs (AMD EPYC)."]}}